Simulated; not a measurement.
{"formula": "LaCuAu", "space_group": "P-6m2", "property": "Mössbauer parameters", "of": {"nucleus": "197Au"}, "method": {"name": "r²SCAN", "program": "dft", "known_error": "Those of linear gold(I) were 11 to 38% too small, and those of square-planar gold(III) up to 1.9 mm/s off, most of all where the measured one is near zero."}, "notes": ["Spin–orbit coupling is left out, which can move the gradients at and beside Au. In our tests it moved some heavy elements' by next to nothing, and Bi's in Bi₂Se₃ by over half.", "The line was fitted to shifts from −1.47 to +2.45 mm/s, so one outside that range may be further off."], "structure": {"cell": {"a": 4.496, "c": 3.87}, "sites": [["La", "1a", 0, 0, 0], ["Cu", "1d", "1/3", "2/3", 0.5], ["Au", "1f", "2/3", "1/3", 0.5]], "relaxed_in": "r²SCAN", "starting_structure": "a calculated one from the Open Quantum Materials Database"}, "values": {"sites": {"Au": {"isomer_shift_mm_per_s": null, "quadrupole_splitting_mm_per_s": 3.38, "Vzz_1e21_V_per_m2": 31.8, "asymmetry": 0, "Vzz_axis": "along c"}}}, "ground_state": {"method": "r²SCAN", "program": "dft", "energy_above_hull_meV_per_atom": 5, "magnetic_order": "none"}, "notes_on_the_results": {"notes": ["The parameters are for atoms at rest. Velocities are for the γ ray of 77.3 keV. The splitting has the sign of eQVzz, for the ground level's tabulated quadrupole moment Q of +547 mb (Stone, IAEA, INDC(NDS)-0833, 2021).", "At Au the isomer shift comes out as +6.36 mm/s.", "By Löwdin's projections in the DFT code, Au's d orbitals hold 9.63 electrons, and dxy + dx²−y² − (dxz + dyz)/2 − dz² is −0.01, with z along the axis of Vzz. These counts move charge from anions to cations, so they compare only between sites with like neighbours, and to about 0.03 electron. A positive imbalance makes Vzz more positive, but uneven p orbitals, which aren't counted, often outweigh it.", "The isomer shift is against a source in Pt, from the density at the nucleus by a straight line that is fitted to the measured shifts of 12 sites. It misses those by nearly a fifth of their range, so the shift isn't given as a value.", "The remaining notes are on the crystal's structure and ground state.", "The crystal's relaxation began in space group Imm2 with 6 atoms in the primitive cell, and ended within 0.03 Å of the higher symmetry of space group P-6m2."]}, "run_times": {"this_property": ["r²SCAN single point with electric field gradients (3 atoms, 18,125 k-points): 82 s on 4 vCPUs (Intel Xeon).", "r²SCAN single point with electric field gradients on a coarser k-mesh as a check (3 atoms, 6,804 k-points): 29 s on 4 vCPUs (Intel Xeon).", "r²SCAN single point (3 atoms, 3,825 k-points): 27 s on 4 vCPUs (AMD EPYC).", "Together these used 9.2 vCPU-minutes."]}}